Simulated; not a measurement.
{"formula": "CsCdHfF7", "space_group": "Cmcm", "property": "electric field gradients and quadrupole couplings", "method": {"name": "r²SCAN", "program": "dft", "known_error": "In our tests on 74 crystals, 83 quadrupole couplings of various elements lay typically 10% from the measured ones, and within 25% four times in five, though small ones can be far off."}, "notes": ["The gradients are for atoms at rest. Vzz is the tensor's principal value of largest size. A coupling is the size of eQVzz/h, for the isotope's tabulated quadrupole moment Q (Stone, IAEA, INDC(NDS)-0833, 2021). A site's number counts its element's sites in the structure's order.", "Spin–orbit coupling is left out, which can move the gradients at and beside Hf. In our tests it moved some heavy elements' by next to nothing, and Bi's in Bi₂Se₃ by over half.", "The remaining notes are on the crystal's structure and ground state.", "The gap of a halide in r²SCAN is typically 25 to 35% too narrow, by our tests."], "structure": {"cell": {"a": 6.792, "b": 11.354, "c": 8.594}, "sites": [["Cs", "4a", 0, 0, 0], ["Cd", "4c", 0, 0.309, 0.25], ["Hf", "4c", 0, 0.6904, 0.25], ["F", "4c", 0, 0.5105, 0.25], ["F", "8f", 0, 0.3025, 0.5155], ["F", "8g", 0.1773, 0.8424, 0.25], ["F", "8g", 0.2054, 0.143, 0.25]], "relaxed_in": "r²SCAN", "starting_structure": "a guess, made by putting other elements into another crystal's structure, and relaxing or resizing it with learned potentials"}, "values": {"sites": {"Cs": {"Vzz_1e21_V_per_m2": -8.38, "asymmetry": 0.79, "Vzz_axis": "along c", "isotope": "133Cs", "quadrupole_coupling_size_MHz": 0.695, "highest_NQR_line_MHz": 0.139}, "Cd": {"Vzz_1e21_V_per_m2": -6.58, "asymmetry": 0.5}, "Hf": {"Vzz_1e21_V_per_m2": 5.04, "asymmetry": 0.38, "isotope": "177Hf", "quadrupole_coupling_size_MHz": 411, "highest_NQR_line_MHz": 86.7}, "F1": {"Vzz_1e21_V_per_m2": 8.76, "asymmetry": 0.62}, "F2": {"Vzz_1e21_V_per_m2": 6.63, "asymmetry": 0.05}, "F3": {"Vzz_1e21_V_per_m2": 5.8, "asymmetry": 0.13}, "F4": {"Vzz_1e21_V_per_m2": 4.98, "asymmetry": 0.3}}}, "ground_state": {"method": "r²SCAN", "program": "dft", "energy_above_hull_meV_per_atom": 0, "magnetic_order": "none"}, "run_times": {"this_property": ["r²SCAN single point with electric field gradients (20 atoms, 144 k-points): 53 s on 4 vCPUs (Intel Xeon)."]}}